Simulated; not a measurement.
{"material": "amorphous SiO₂/largely crystalline HfO₂ with an oxide layer of 50% Al and 50% In", "family": "dipole layers between amorphous silica and largely crystalline hafnia", "design": {"dopant": "Al", "codopant": "In", "share": 50}, "added_cations_1e14_per_cm2": {"Al": 3.63, "In": 3.63}, "method": "Learned potentials made this structure. NEP89 quenched the two films, and PET-MAD relaxed them, and then, with every mass set to 25 u, melted the middle of the stack at 5000 K, held it at 3200 K for 4.5 ps, cooled it to 1400 K in 9 ps and then to 100 K, and relaxed it. r²SCAN at 500 eV (PAW, Γ point, dipole correction) then relaxed it for up to 12 steps, towards 0.12 eV/Å. Atoms tagged 0 stayed where the potentials put them, and those tagged 2 moved as one body. The undoped stacks' and crystalline oxides' values were calculated beforehand in the DFT code, with the same PAW files. A threshold shift is the vacuum step of a blank, which is the same stack with a layer of HfO₂, less this stack's.", "check_against_measurements": "This method missed its check: for six elements, differences between mean shifts were 0.32 V off, where 0.25 was allowed and predicting no change gives 0.44. That supports a large change's direction, and not its size. The other quantities are unchecked. Measured with Al alone, in other stacks: +40 mV for each 10¹⁴/cm² (Suarez-Segovia et al., IEEE Electron Device Letters), and +0.12 V for 0.56 nm of its oxide (Zheng et al., IEEE Transactions on Electron Devices, 2022). No measured shift was compared for In.", "limits": "There is no silicon channel, gate metal or fixed charge, and the layer was put at the interface by hand. The potentials have no explicit long-range electrostatics. PET-MAD's energies favour large dipoles more than r²SCAN's do, so it probably exaggerates differences between layers. The slab's free faces can set its gap. The melt's height is fixed by an assumed volume for each oxide, which the added thickness mostly repeats.", "note": "This is one small glass. Its step scatters from glass to glass by 0.6 to 1.2 V, depending on the layer, so only the mean of many is a prediction. A state's shares are as the DFT code divides it among the atoms, and another division would give other shares.", "zero_of_the_shifts": "The blank only adds HfO₂ to HfO₂, which should shift nothing, yet its vacuum step lies 0.26 ± 0.05 V from that of the stack with no layer, for an unknown cause. So the zero of these shifts is unsure by about that much, and those from the blank were mostly more negative than the measured ones.", "threshold_shift_of_all_cells_V": {"mean": 0.037, "standard_error": 0.075, "cells": 128, "mean_from_the_stack_with_no_layer": 0.302}, "r2SCAN": {"vacuum_step_hafnia_less_silica_eV": -1.888, "slab_gap_eV": 3.653, "highest_filled_state_shares": {"O": 0.95, "Si": 0.02, "Hf": 0.0, "Al": 0.01, "In": 0.02}, "lowest_empty_state_shares": {"O": 0.55, "Si": 0.02, "Hf": 0.12, "Al": 0.02, "In": 0.29}, "threshold_shift_V": 1.154, "largest_force_left_eV_per_angstrom": 0.076, "dopants": {"Al": {"effective_coordination_number": 3.89, "oxygen_bond_angstrom": 1.768, "share_of_its_oxygens_on_Si": 0.69, "share_of_its_oxygens_on_Hf": 0.25}, "In": {"effective_coordination_number": 4.9, "oxygen_bond_angstrom": 2.129, "share_of_its_oxygens_on_Si": 0.44, "share_of_its_oxygens_on_Hf": 0.5}}, "Si_O_Si_bridges": 40, "oxygens_on_one_Si": 16, "O_O_bonds": 0}, "structure_from_the_learned_potentials": {"cell_angstrom": [10.5, 10.5, 29.0], "elements": "O O Si O O O O O O O Si O O O Si Si O O Si Si O O Si Si O O Si O Si Si O Si Si Si Si Si O Si Si O Si O Si O O O O O Si O O O O O O Si O O O O O O O Si O O Si O O O O O O Hf Hf Hf O O O Hf O O O O O Hf O O O Hf Hf Hf O O O Hf O O O O O Hf O O O O O O O Hf O O O O Hf O Hf O O Hf Hf O O O Hf O O O O O Hf O Hf Hf Hf Hf O Hf O O O Hf O Hf O O Al In O Al O O Al O Al O O In O O O O In In", "tags": "10100010110100101111011010000011100011111111101011110000100000100001011122112221211122111112122221211212212122121111121221112222222111121112222111111111111111111111", "positions_angstrom": [[8.724, 8.504, 10.266], [10.096, 2.97, 6.268], [0.325, 10.142, 11.429], [10.276, 7.886, 8.392], [8.275, 9.634, 7.748], [0.673, 5.413, 7.51], [8.216, 4.911, 10.566], [6.567, 9.819, 5.603], [1.249, 6.463, 9.962], [9.185, 2.412, 10.967], [7.968, 6.648, 6.617], [10.392, 10.197, 14.595], [10.433, 0.871, 7.813], [6.603, 4.826, 8.609], [7.857, 7.665, 14.764], [10.237, 1.318, 6.258], [2.845, 1.998, 16.803], [9.9, 4.716, 14.53], [8.551, 1.506, 12.12], [1.659, 5.13, 10.784], [8.426, 7.992, 5.762], [3.182, 2.292, 11.446], [6.293, 3.015, 12.46], [3.906, 7.888, 8.167], [4.18, 7.875, 12.299], [9.047, 0.356, 5.634], [1.273, 0.52, 8.644], [5.052, 3.951, 6.788], [8.095, 9.594, 6.136], [8.754, 8.41, 8.7], [5.241, 2.624, 13.592], [5.167, 7.883, 11.027], [3.098, 2.722, 9.869], [2.573, 0.771, 6.104], [4.541, 2.48, 7.239], [5.128, 10.182, 6.269], [1.052, 0.898, 12.08], [0.608, 3.579, 14.659], [9.622, 1.026, 15.015], [7.265, 6.128, 14.74], [6.613, 5.042, 10.244], [6.312, 8.938, 11.458], [2.149, 1.94, 12.668], [2.714, 4.291, 9.861], [2.234, 5.548, 12.199], [2.347, 10.496, 7.54], [6.958, 1.567, 11.959], [4.578, 6.407, 8.019], [9.413, 3.86, 10.271], [0.279, 4.323, 10.948], [5.944, 6.453, 10.702], [5.86, 3.851, 11.105], [7.896, 7.128, 8.186], [5.435, 1.147, 6.95], [3.135, 2.264, 6.443], [9.962, 4.317, 7.231], [9.139, 10.458, 11.734], [4.354, 2.448, 8.845], [2.32, 7.533, 7.929], [6.473, 6.124, 6.26], [8.878, 5.3, 6.507], [1.109, 0.936, 5.423], [4.282, 8.328, 9.698], [0.96, 6.769, 8.404], [9.624, 3.639, 8.677], [4.681, 8.892, 7.154], [5.628, 5.337, 7.411], [1.844, 1.874, 9.29], [3.78, 10.468, 5.345], [0.572, 8.787, 12.295], [1.266, 3.186, 13.243], [0.81, 10.044, 9.885], [5.834, 5.714, 21.645], [7.089, 2.212, 23.226], [8.603, 4.085, 17.918], [5.894, 2.236, 19.549], [8.557, 5.716, 21.831], [5.835, 2.213, 21.644], [5.797, 0.463, 23.601], [3.619, 0.517, 17.966], [5.795, 7.469, 23.6], [10.012, 0.437, 19.962], [9.585, 2.291, 18.16], [9.934, 4.116, 19.982], [0.542, 3.965, 23.593], [9.674, 7.464, 22.119], [8.924, 1.662, 13.673], [9.873, 7.284, 19.955], [4.777, 3.933, 20.079], [4.259, 1.966, 15.201], [8.797, 0.271, 18.154], [7.091, 9.211, 23.226], [7.249, 0.623, 19.477], [3.31, 2.215, 21.84], [5.838, 9.209, 21.643], [9.672, 3.964, 22.118], [0.543, 0.464, 23.593], [7.228, 5.97, 17.782], [8.559, 9.213, 21.832], [5.177, 1.879, 17.804], [4.531, 0.074, 15.892], [4.421, 7.467, 22.131], [10.071, 9.125, 18.105], [8.239, 7.462, 23.649], [2.984, 3.964, 23.653], [7.201, 7.44, 19.836], [5.796, 3.967, 23.601], [1.949, 7.486, 19.742], [8.236, 3.964, 23.645], [1.834, 9.213, 23.226], [7.171, 3.844, 19.257], [0.542, 7.464, 23.593], [2.426, 9.242, 17.925], [8.618, 0.697, 16.23], [5.938, 5.649, 19.534], [8.538, 8.21, 13.314], [0.584, 2.328, 19.545], [0.585, 5.708, 21.637], [4.497, 3.992, 15.848], [1.835, 5.712, 23.225], [7.091, 5.714, 23.226], [4.52, 5.597, 18.098], [4.68, 7.469, 19.928], [6.74, 8.658, 15.278], [9.672, 0.465, 22.12], [3.307, 9.217, 21.84], [2.983, 0.465, 23.655], [3.308, 5.716, 21.839], [0.582, 2.212, 21.638], [8.238, 0.463, 23.648], [4.423, 0.465, 22.132], [7.544, 9.131, 17.984], [8.61, 7.474, 18.381], [1.027, 9.362, 19.461], [6.168, 9.26, 19.559], [4.424, 3.967, 22.129], [0.095, 2.263, 15.451], [3.47, 7.498, 18.213], [1.951, 6.203, 17.582], [0.584, 9.21, 21.638], [8.555, 2.214, 21.832], [1.836, 2.214, 23.225], [2.982, 7.464, 23.654], [0.802, 5.772, 19.448], [4.647, 0.429, 19.952], [1.59, 4.416, 15.648], [7.982, 8.931, 11.724], [0.546, 6.237, 15.946], [7.801, 3.871, 16.16], [10.292, 8.588, 14.051], [7.478, 3.88, 13.13], [2.898, 1.341, 13.936], [8.138, 4.511, 14.56], [4.956, 9.2, 17.956], [5.273, 9.001, 16.143], [1.157, 7.525, 14.46], [9.284, 7.646, 15.594], [2.303, 7.469, 12.734], [9.885, 5.743, 17.791], [4.452, 7.423, 16.226], [1.788, 3.911, 19.023], [1.943, 0.809, 19.248], [5.668, 5.646, 16.196], [2.972, 4.11, 17.29]]}, "structure_after_r2SCAN": {"cell_angstrom": [10.5, 10.5, 29.0], "elements": "O O Si O O O O O O O Si O O O Si Si O O Si Si O O Si Si O O Si O Si Si O Si Si Si Si Si O Si Si O Si O Si O O O O O Si O O O O O O Si O O O O O O O Si O O Si O O O O O O Hf Hf Hf O O O Hf O O O O O Hf O O O Hf Hf Hf O O O Hf O O O O O Hf O O O O O O O Hf O O O O Hf O Hf O O Hf Hf O O O Hf O O O O O Hf O Hf Hf Hf Hf O Hf O O O Hf O Hf O O Al In O Al O O Al O Al O O In O O O O In In", "tags": "10100010110100101111011010000011100011111111101011110000100000100001011122112221211122111112122221211212212122121111121221112222222111121112222111111111111111111111", "positions_angstrom": [[8.734, 8.506, 10.26], [10.096, 2.97, 6.268], [0.368, 10.169, 11.401], [10.276, 7.886, 8.392], [8.275, 9.634, 7.748], [0.673, 5.413, 7.51], [8.241, 4.951, 10.545], [6.567, 9.819, 5.603], [1.288, 6.494, 9.963], [9.266, 2.436, 10.911], [7.968, 6.648, 6.617], [10.479, 10.276, 14.545], [10.433, 0.871, 7.813], [6.603, 4.826, 8.609], [7.966, 7.731, 14.675], [10.237, 1.318, 6.258], [2.962, 2.112, 16.724], [10.042, 4.795, 14.364], [8.605, 1.544, 12.042], [1.681, 5.156, 10.788], [8.426, 7.992, 5.762], [3.274, 2.245, 11.397], [6.366, 3.064, 12.375], [3.906, 7.888, 8.167], [4.248, 7.876, 12.292], [9.047, 0.356, 5.634], [1.273, 0.52, 8.644], [5.052, 3.951, 6.788], [8.095, 9.594, 6.136], [8.754, 8.41, 8.7], [5.325, 2.667, 13.504], [5.218, 7.929, 11.006], [3.1, 2.717, 9.848], [2.573, 0.771, 6.104], [4.541, 2.48, 7.239], [5.128, 10.182, 6.269], [1.133, 0.891, 12.061], [0.738, 3.648, 14.513], [9.718, 1.123, 14.909], [7.399, 6.194, 14.582], [6.645, 5.092, 10.222], [6.342, 9.007, 11.447], [2.239, 1.939, 12.616], [2.705, 4.281, 9.872], [2.285, 5.582, 12.19], [2.347, 10.496, 7.54], [7.017, 1.616, 11.868], [4.578, 6.407, 8.019], [9.439, 3.906, 10.256], [0.272, 4.41, 10.957], [6.01, 6.514, 10.677], [5.873, 3.908, 11.063], [7.896, 7.128, 8.186], [5.435, 1.147, 6.95], [3.135, 2.264, 6.443], [9.962, 4.317, 7.231], [9.19, 10.495, 11.686], [4.354, 2.448, 8.845], [2.32, 7.533, 7.929], [6.473, 6.124, 6.26], [8.878, 5.3, 6.507], [1.109, 0.936, 5.423], [4.295, 8.345, 9.695], [0.96, 6.769, 8.404], [9.624, 3.639, 8.677], [4.681, 8.892, 7.154], [5.628, 5.337, 7.411], [1.831, 1.881, 9.289], [3.78, 10.468, 5.345], [0.616, 8.813, 12.252], [1.364, 3.223, 13.098], [0.834, 10.029, 9.864], [6.036, 5.84, 21.437], [7.291, 2.338, 23.019], [8.791, 4.182, 17.754], [6.054, 2.36, 19.33], [8.759, 5.842, 21.624], [6.037, 2.339, 21.436], [5.999, 0.589, 23.393], [3.763, 0.606, 17.82], [5.997, 7.595, 23.393], [10.187, 0.555, 19.775], [9.786, 2.404, 17.978], [10.114, 4.232, 19.785], [0.744, 4.091, 23.385], [9.875, 7.59, 21.912], [8.992, 1.727, 13.582], [10.074, 7.434, 19.73], [4.949, 4.057, 19.863], [4.386, 2.059, 15.125], [8.959, 0.401, 18.0], [7.293, 9.337, 23.019], [7.413, 0.761, 19.291], [3.511, 2.341, 21.633], [6.039, 9.335, 21.435], [9.873, 4.09, 21.911], [0.745, 0.59, 23.386], [7.395, 6.092, 17.573], [8.761, 9.339, 21.625], [5.343, 1.98, 17.579], [4.63, 0.154, 15.746], [4.623, 7.593, 21.923], [10.244, 9.265, 17.892], [8.44, 7.588, 23.442], [3.185, 4.09, 23.445], [7.399, 7.554, 19.627], [5.997, 4.093, 23.394], [2.143, 7.595, 19.573], [8.438, 4.09, 23.437], [2.036, 9.339, 23.018], [7.342, 3.959, 19.065], [0.743, 7.59, 23.386], [2.584, 9.348, 17.751], [8.679, 0.843, 16.101], [6.134, 5.772, 19.329], [8.643, 8.29, 13.254], [0.784, 2.438, 19.351], [0.787, 5.834, 21.429], [4.651, 4.103, 15.711], [2.037, 5.838, 23.017], [7.292, 5.84, 23.018], [4.702, 5.741, 17.919], [4.875, 7.596, 19.742], [6.83, 8.712, 15.163], [9.874, 0.591, 21.913], [3.509, 9.343, 21.633], [3.184, 0.591, 23.448], [3.509, 5.842, 21.631], [0.784, 2.338, 21.431], [8.44, 0.589, 23.44], [4.625, 0.591, 21.924], [7.721, 9.261, 17.815], [8.789, 7.602, 18.144], [1.177, 9.457, 19.268], [6.346, 9.365, 19.353], [4.625, 4.093, 21.922], [0.216, 2.344, 15.314], [3.627, 7.609, 18.054], [2.118, 6.286, 17.431], [0.786, 9.336, 21.431], [8.757, 2.339, 21.624], [2.038, 2.34, 23.017], [3.183, 7.59, 23.446], [0.98, 5.887, 19.272], [4.823, 0.549, 19.743], [1.739, 4.467, 15.497], [8.015, 8.991, 11.695], [0.708, 6.279, 15.801], [8.0, 3.94, 16.011], [10.384, 8.67, 14.004], [7.562, 3.922, 13.028], [2.979, 1.413, 13.919], [8.279, 4.58, 14.413], [5.118, 9.266, 17.765], [5.338, 9.079, 15.951], [1.255, 7.626, 14.393], [9.358, 7.722, 15.553], [2.344, 7.523, 12.626], [10.064, 5.831, 17.612], [4.508, 7.518, 16.013], [1.981, 4.029, 18.889], [2.113, 0.892, 19.113], [5.778, 5.788, 15.996], [3.147, 4.227, 17.152]]}, "run_times": ["melt and quench of 2 cells with the learned potential PET-MAD, 64 runs (164 atoms): 1,983 to 5,738 s each on 4 vCPUs (AMD EPYC, Intel Xeon).", "r²SCAN relaxation, 128 runs (164 atoms): 97 to 1,461 s each on 16 vCPUs (AMD EPYC, Intel Xeon).", "HSE06 single point, 4 runs (164 atoms): 412 to 609 s each on 16 vCPUs (AMD EPYC)."]}